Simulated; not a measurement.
{"reaction": "[Ru(C₂O₄)(H₂O)₄] ⇌ [Ru(C₂O₄)(OH)(H₂O)₃]⁻ + H⁺", "what": "Loss of a proton from Ru(II) with 1 × oxalate, at a net charge of 0", "ligand": {"name": "oxalate", "as_a_neutral_molecule": "C₂H₂O₄", "SMILES_without_its_movable_protons,_and_with_its_donors_numbered": "[O-:1]C(=[O:2])C([O-:3])=[O:4]"}, "about": "An equilibrium in water at 25 °C and infinite dilution, of the sort that decides what wet etches, cleans and polishes dissolve and keep in solution. A complex here has one central atom, and is given in its lowest form found, with whatever number of bound waters that has. Ions and ligands are crossed to fill series, so many of these species would really precipitate, polymerise or react further, or form too slowly to be seen, and none of that is considered.", "series": ["Loss of a proton from M(II) with 1 × oxalate, at a net charge of 0", "Loss of a proton from Ru(II) with 1 × L, at a net charge of 0", "Loss of a proton from Ru(II) with n × oxalate, at a net charge of +2 − 2n", "Loss of a proton from Ru(II) with 1 × oxalate, at a net charge of q"], "method": {"solvent": "There are two models of the water, both inside a continuum. The fuller one gives each solute 12 explicit outer waters, beyond any that are bound to its centre. The other has no outer waters. The continuum has no hydrogen bonds, and hydrates small or highly charged ions too weakly, so without outer waters a reaction that neutralises charge is often too favourable by many powers of ten.", "structures": "The learned potential OrbMol-v2, with a cheap continuum and corrections from DFT, searched the number of bound waters, the donors, the protons' places, the shape and the conformation. The lowest forms were then relaxed in B3LYP-D4 by PySCF, in C-PCM water with SMD's radii, with def2-SVP on H to F, def2-TZVP on heavier atoms (less the main groups' f functions), and diffuse functions on N, chalcogens and halogens. They were ranked by their free energy in ωB97M-V, the main method, less 8 kJ/mol for each bound water, which is our estimate of its gain from outer waters. The lowest was given outer waters, as were any close second and any likely form with one or two more bound waters, which may last only among outer ones. The lowest of those was then taken, by that method and the potential's vibrations, or by DFT's own where those were in doubt. It's used in every method. The model with no outer waters uses the form from which that cluster was begun, which needn't be its own lowest. Except under its clusters, a species is described below as it is with no outer waters.", "outer_waters": "The learned potential searched about 250 arrangements of the outer waters on that form, and B3LYP-D4 relaxed the whole of the likeliest cluster in which the solute keeps its protons and ligands. Its vibrations are from one-sided differences of DFT's forces, less the potential's estimate of their anharmonic error. A solute X has the chemical potential of X(H₂O)₁₂, less that of (H₂O)₁₂ at a twelfth of the liquid's concentration. One minimum so stands for the liquid's many arrangements. Bound waters may come off as it relaxes, which leaves more than 12 outer ones, and those further ones are subtracted at water's own chemical potential. The solute's conformation isn't searched again among the waters, so it may keep an inner hydrogen bond that they would really open. A free ligand, or an ion with only water's ligands, usually has the mean of two or three independent searches. Any CCSD(T) value with outer waters is ωB97M-V's, plus what CCSD(T) changes in the reaction without them, in which each proton is for this counted as H₃O⁺ less H₂O. There is none if a species has another form among the waters.", "free_energies": "All methods share the terms for nuclear motion: a rigid rotor with B3LYP-D4's unscaled harmonic vibrations, from differences of its forces, with Grimme's free-rotor entropy for modes under about 100 cm⁻¹. Small imaginary wavenumbers, which waters' nearly free turns often give, count as real. The terms include the spin's multiplicity and the symmetry number, which for a complex and its clusters is that of its donors on the nearest ideal polyhedron, halved if it's chiral and its ligand isn't. A linear complex has the whole molecule's, if that is larger. Other forms, conformers and orbital degeneracy aren't counted. Solutes are at 1 mol/L, and water is the pure liquid.", "stand_ins": "So it searched again, with a closed-shell element standing in for the centre, for the forms and outer waters of [Ru(C₂O₄)(OH)(H₂O)₃]⁻. DFT relaxed both results with the real element, and the second was taken if it was clearly lower or a new form.", "energies": "Final energies are single points by PySCF, in the def2-TZVPD basis with density fitting, in SMD's continuum of water at 25 °C, with SMD18's radii for Br and I and at least 2 Å for each metal. Elements past Kr have def2's scalar-relativistic core potentials, and there is no other relativity, no spin–orbit coupling and no counterpoise correction. The second continuum is C-PCM, with 1.2 times the van der Waals radii (1.32 Å for H, and at least 2.4 Å for metals) and no surface tensions. The values in a vacuum are on the same structures. There most ions with two or more negative charges don't bind their last electrons, which only the basis holds in. CCSD(T) is a composite estimate of its basis limit in a vacuum, with ωB97M-V's solvation energy added: Hartree–Fock in quadruple zeta, MP2's correlation extrapolated from triple and quadruple zeta (both by PySCF), and Psi4's DLPNO-CCSD(T) less its local MP2 in triple zeta, with its normal cut-offs, but for a tight one on pairs and looser ones on triples. The bases are jun-cc-pV(n+d)Z for H, B to F and Al to Cl, cc-pwCVnZ for the d block, and aug-cc-pwCVnZ less its highest diffuse shell for the heavier p block, with core potentials from Cu on. The d block's outer cores and the heavier p block's d shells are correlated, and other cores are frozen. On 14 small reactions of ours, the local approximation was 0.014 eV (0.6% of their mean size) from canonical CCSD(T) on average, and at most 0.04 eV (3%), and bound every complex a little too weakly. ", "water": "With outer waters, a water molecule's chemical potential is the step from (H₂O)₁₂ to (H₂O)₁₃, by the means of about 16 searches of each. Without them, it's that of one molecule in the continuum, at 55.34 mol/L.", "protons": "With outer waters, the proton's chemical potential is calculated, as the step from (H₂O)₁₂ to H⁺(H₂O)₁₂. Without them it isn't calculated: its hydration free energy is −1112.5 kJ/mol, which Tissandier and colleagues derived from measurements (as given by Kelly, Cramer and Truhlar, J. Phys. Chem. B 111, 408).", "properties": "Charges, spins and Wiberg's bond orders are of ωB97M-V's orbitals in SMD, in intrinsic atomic orbitals that are built on the free atoms' Hartree–Fock orbitals. The frontier levels are that calculation's too, where the lowest empty one is often a diffuse state, and the dipole is about the centre of mass.", "tests": "Of 464 species that were searched again with twice the starts, 13 came out over 14 kJ/mol lower with outer waters, which is 2.5 powers of ten in a constant, and 13 as much higher. The largest fall was 25 kJ/mol. Of 925 searches of outer waters on ions that had several, 1 ended over 25 kJ/mol above their middle one, or the lower of two. Such a stray is left out, but wouldn't be noticed in a complex with a ligand, which nearly always has only one. In 189 reactions with no outer waters, ωB97M-V/def2-QZVPPD was 2.9 kJ/mol from the main method on average (4.2% of their free energies' mean size). In 189 reactions with no outer waters, ωB97M-V by Psi4 was 0.9 kJ/mol from the main method on average (1.3% of their free energies' mean size).", "runs": "The runs below include those on rival forms, whose warnings needn't apply to the forms that are used."}, "results": [{"model": "with 12 outer waters", "equation": "[Ru(C₂O₄)(H₂O)₄] ⇌ [Ru(C₂O₄)(OH)(H₂O)₃]⁻ + H⁺", "known_error": "Against 183 pKa values of complexes and oxoacids that were measured, or follow from measured constants, ωB97M-V's values with 12 outer waters were 1.6 powers of ten off on average (26% of their mean size), with a mean error of −0.3. The other methods' average misses were: PBE0-D3(BJ) 2.2, r²SCAN-D4 2.6, CCSD(T) 2.1 (on 81). Between like-charged cases that differ only in the ion or the ligand, the 1548 changes were off by 55% of their measured mean size, and 90% of the 1221 of a power of ten or more had the right sign. Within one oxidation state, the 563 changes were off by 80% of their measured mean size, and 85% of the 362 of a power of ten or more had the right sign. The check of ωB97M-V, whose marks were 2 powers of ten, 50% and 85%, was missed. For the 50 with this case's charges, the mean error was −1.0, with a standard deviation of 2.2. Too few have this ion or this ligand to give an error for those.", "scatter": "Independent searches of one solute's outer waters scatter by about 6 kJ/mol, which here is a standard deviation of about 1.4 in the value.", "pKa": {"ωB97M-V": 9.4, "PBE0-D3(BJ)": 8.4, "r²SCAN-D4": 6.8, "CCSD(T)": 10.3}, "agreement": "The 4 methods agree in sign, and span 3.5, or 37% of ωB97M-V's value. They share the structures and the model of the water, whose errors aren't in that spread."}, {"model": "with no outer waters", "equation": "[Ru(C₂O₄)(H₂O)₄] ⇌ [Ru(C₂O₄)(OH)(H₂O)₃]⁻ + H⁺", "known_error": "Against 184 pKa values of complexes and oxoacids that were measured, or follow from measured constants, ωB97M-V's values with no outer waters were 3.7 powers of ten off on average (61% of their mean size), with a mean error of −1.6. The other methods' average misses were: PBE0-D3(BJ) 3.7, r²SCAN-D4 3.6, LC-ωPBE-D3(BJ) 3.8, CCSD(T) 4.3 (on 98). Between like-charged cases that differ only in the ion or the ligand, the 1583 changes were off by 91% of their measured mean size, and 87% of the 1256 of a power of ten or more had the right sign. Within one oxidation state, the 564 changes were off by 118% of their measured mean size, and 85% of the 363 of a power of ten or more had the right sign. The check of ωB97M-V, whose marks were 2 powers of ten, 50% and 85%, was missed. For the 51 with this case's charges, the mean error was −1.4, with a standard deviation of 3.9. Too few have this ion or this ligand to give an error for those.", "pKa": {"ωB97M-V": 11.3, "PBE0-D3(BJ)": 13.6, "r²SCAN-D4": 11.6, "LC-ωPBE-D3(BJ)": 14.3, "CCSD(T)": 13.8}, "agreement": "The 5 methods agree in sign, and span 3.0, or 27% of ωB97M-V's value. They share the structures and the model of the water, whose errors aren't in that spread.", "in_another_continuum": {"ωB97M-V in C-PCM": 12.7}}], "free_energy's_parts_kJ_per_mol": {"ωB97M-V energy in a vacuum": 1355.1, "ωB97M-V SMD solvation": -120.3, "the protons' cited hydration": -1112.5, "B3LYP-D4 nuclear motion, with spin and symmetry": -57.5, "total with no outer waters": 64.7, "ωB97M-V change to the model with outer waters": -10.8, "total with 12 outer waters": 53.9}, "species": [{"species": "[Ru(C₂O₄)(H₂O)₄]", "spin": "singlet", "spins_tried": ["singlet"], "coordination_number": 6, "shape": "octahedral", "opposite_each_other": ["H₂O and H₂O", "H₂O and carboxyl O of C₂O₄", "H₂O and carboxyl O of C₂O₄"], "bonds_to_the_centre": [{"donor": "carboxyl O of C₂O₄", "B3LYP-D4_lengths_Å": [2.077, 2.079], "ωB97M-V_bond_orders": [0.37, 0.36]}, {"donor": "H₂O", "B3LYP-D4_lengths_Å": [2.14, 2.145, 2.168, 2.171], "ωB97M-V_bond_orders": [0.28, 0.28, 0.25, 0.25]}], "ωB97M-V_charges_e": {"Ru": 0.9, "C₂O₄": -1.53, "H₂O, on average": 0.16}, "most_positive_proton": {"on": "O", "ωB97M-V_charge_e": 0.435, "B3LYP-D4_bond_length_Å": 0.971}, "ωB97M-V_levels_eV": {"highest filled": -7.756, "lowest empty": 0.543}, "ωB97M-V_dipole_D": 26.78, "ωB97M-V_SMD_solvation_energy_kJ_per_mol": -318.9, "CCSD_T1_diagnostic": 0.0176, "B3LYP-D4_zero_point_energy_kJ_per_mol": 333.9, "symmetry_number": 2, "searched": {"relaxations by the learned potential": 660, "constitutions ranked by DFT": 44, "forms that DFT began to relax": 11}, "other_forms": [{"form": "[Ru(C₂O₄)(H₂O)₅]", "spin": "singlet", "shape": "octahedral", "donors": {"carboxyl O of C₂O₄": 1, "H₂O": 5}, "free_energy_above_it_with_no_outer_waters_kJ_per_mol": {"ωB97M-V": 33.3, "PBE0-D3(BJ)": 32.2, "r²SCAN-D4": 33.2, "LC-ωPBE-D3(BJ)": 37.2}}], "B3LYP-D4_harmonic_wavenumbers_cm⁻¹": "33 52 65 78 85 105 116 126 135 149 162 171 203 226 288 337 347 364 367 375 385 468 518 522 554 561 573 587 666 671 698 712 788 848 906 1324 1420 1591 1594 1597 1603 1650 1657 3724 3733 3734 3739 3796 3802 3805 3809", "B3LYP-D4_atoms_Å": "Ru 0.000 0.000 0.000; O -0.507 0.816 -1.841; C -0.191 0.103 -2.858; O -0.409 0.409 -4.038; C 0.521 -1.250 -2.527; O 0.712 -1.475 -1.280; O 0.855 -2.010 -3.446; O -0.741 1.628 1.225; O -1.873 -1.032 0.084; O 1.895 1.001 -0.099; O 0.612 -0.954 1.852; H -1.167 1.347 2.052; H -1.402 2.181 0.777; H -2.641 -0.437 0.092; H -2.010 -1.610 -0.686; H 2.605 0.519 0.356; H 1.880 1.878 0.319; H 0.420 -0.435 2.650; H 0.181 -1.811 2.002", "its_clusters_with_outer_waters": [{"hydrogen_bonds_given_to_the_outer_waters": 8, "hydrogen_bonds_taken_from_them": 5, "ωB97M-V_charge_on_them_e": 0.18, "B3LYP-D4_bonds_to_the_centre_Å": {"carboxyl O of C₂O₄": [2.086, 2.087], "H₂O": [2.144, 2.15, 2.163, 2.165]}, "ωB97M-V_chemical_potential_less_that_with_no_outer_waters_kJ_per_mol": -24.9}], "the_first_cluster's_B3LYP-D4_atoms_Å": "Ru 0.000 0.000 0.000; O 0.766 0.776 -1.778; C 1.401 -0.062 -2.510; O 2.044 0.229 -3.530; C 1.309 -1.549 -2.049; O 0.681 -1.732 -0.944; O 1.803 -2.442 -2.747; O -0.648 1.872 0.873; O -1.922 -0.243 -0.932; O 1.962 0.292 0.814; O -0.703 -0.951 1.811; H -0.806 1.784 1.840; H -1.474 2.198 0.440; H -2.483 -0.856 -0.404; H -2.383 0.626 -0.960; H 2.044 0.042 1.771; H 2.138 1.262 0.778; H -0.742 -0.307 2.549; H -1.605 -1.331 1.674; O 1.825 3.036 0.722; H 2.008 3.527 -0.114; H 0.871 2.804 0.676; O 2.016 4.314 -1.700; H 2.345 3.816 -2.496; H 2.368 5.212 -1.784; O -0.966 -3.823 -0.308; H -0.314 -3.136 -0.590; H -1.199 -4.297 -1.121; O -2.838 -2.179 0.745; H -3.670 -2.586 1.028; H -2.272 -2.901 0.362; O 1.715 3.028 3.483; H 1.537 3.905 3.855; H 1.854 3.180 2.520; O 2.667 2.907 -3.945; H 2.472 1.956 -3.766; H 1.895 3.197 -4.479; O -0.451 3.114 -2.448; H 0.003 2.248 -2.295; H 0.198 3.758 -2.096; O -2.578 2.443 -0.905; H -1.903 2.825 -1.524; H -3.355 3.020 -0.940; O 0.177 3.526 -5.118; H 0.001 4.451 -5.346; H -0.170 3.416 -4.200; O -0.357 1.270 3.541; H -0.955 1.459 4.280; H 0.367 1.951 3.595; O 2.090 -0.437 3.437; H 1.837 -1.377 3.288; H 1.260 -0.006 3.715; O 1.114 -2.892 2.578; H 0.706 -3.493 3.219; H 0.379 -2.316 2.264"}, {"species": "[Ru(C₂O₄)(OH)(H₂O)₃]⁻", "spin": "singlet", "spins_tried": ["singlet"], "coordination_number": 6, "shape": "octahedral", "opposite_each_other": ["H₂O and OH", "H₂O and carboxyl O of C₂O₄", "H₂O and carboxyl O of C₂O₄"], "bonds_to_the_centre": [{"donor": "carboxyl O of C₂O₄", "B3LYP-D4_lengths_Å": [2.087, 2.088], "ωB97M-V_bond_orders": [0.35, 0.35]}, {"donor": "OH", "B3LYP-D4_lengths_Å": [2.073], "ωB97M-V_bond_orders": [0.44]}, {"donor": "H₂O", "B3LYP-D4_lengths_Å": [2.177, 2.18, 2.212], "ωB97M-V_bond_orders": [0.25, 0.25, 0.22]}], "ωB97M-V_charges_e": {"Ru": 0.86, "C₂O₄": -1.56, "OH": -0.7, "H₂O, on average": 0.13}, "most_positive_proton": {"on": "O", "ωB97M-V_charge_e": 0.428, "B3LYP-D4_bond_length_Å": 0.971}, "ωB97M-V_levels_eV": {"highest filled": -7.02, "lowest empty": 0.682}, "ωB97M-V_dipole_D": 21.5, "ωB97M-V_SMD_solvation_energy_kJ_per_mol": -439.2, "CCSD_T1_diagnostic": 0.0184, "B3LYP-D4_zero_point_energy_kJ_per_mol": 296.7, "symmetry_number": 1, "searched": {"relaxations by the learned potential": 440, "constitutions ranked by DFT": 44, "forms that DFT began to relax": 19}, "other_forms": [{"form": "[Ru(C₂O₄)(OH)(H₂O)₄]⁻", "spin": "singlet", "shape": "octahedral", "donors": {"carboxyl O of C₂O₄": 1, "OH": 1, "H₂O": 4}, "free_energy_above_it_with_no_outer_waters_kJ_per_mol": {"ωB97M-V": 28.8, "PBE0-D3(BJ)": 28.8, "r²SCAN-D4": 30.5, "LC-ωPBE-D3(BJ)": 33.0}}], "B3LYP-D4_harmonic_wavenumbers_cm⁻¹": "34 42 55 60 69 93 112 130 143 154 168 180 205 219 283 324 326 342 351 354 455 467 509 512 515 545 587 605 626 689 782 782 848 906 1328 1419 1580 1586 1591 1640 1644 3714 3719 3739 3782 3791 3794 3809", "B3LYP-D4_atoms_Å": "Ru 0.000 0.000 0.000; O 0.594 0.662 -1.889; C 1.856 0.801 -2.049; O 2.405 1.179 -3.097; C 2.727 0.451 -0.801; O 2.074 0.060 0.227; O 3.963 0.559 -0.863; O -0.248 1.920 0.740; O 0.162 -2.077 -0.744; O -2.146 0.010 -0.384; O -0.456 -0.656 2.025; H -0.558 0.136 2.581; H 0.901 -2.555 -0.335; H 0.504 2.471 0.479; H -2.657 -0.571 0.203; H -2.498 0.901 -0.218; H 0.358 -2.095 -1.696; H -1.300 -1.129 2.111", "its_clusters_with_outer_waters": [{"hydrogen_bonds_given_to_the_outer_waters": 7, "hydrogen_bonds_taken_from_them": 9, "ωB97M-V_charge_on_them_e": -0.28, "B3LYP-D4_bonds_to_the_centre_Å": {"carboxyl O of C₂O₄": [2.081, 2.101], "OH": [2.111], "H₂O": [2.173, 2.174, 2.179]}, "ωB97M-V_chemical_potential_less_that_with_no_outer_waters_kJ_per_mol": -42.8}], "the_first_cluster's_B3LYP-D4_atoms_Å": "Ru 0.000 0.000 0.000; O 0.667 -0.026 -1.992; C 1.938 0.013 -2.157; O 2.519 0.059 -3.248; C 2.757 -0.004 -0.837; O 2.068 -0.032 0.231; O 4.006 0.014 -0.866; O 0.022 2.110 -0.053; O -0.190 -2.168 0.107; O -2.140 0.006 -0.385; O -0.429 0.028 2.130; H -0.378 0.953 2.475; H 0.559 -2.634 0.562; H 0.821 2.437 -0.506; H -2.638 -0.362 0.371; H -2.451 0.925 -0.577; H -0.289 -2.578 -0.792; H -1.297 -0.362 2.347; O -2.512 -1.197 -2.868; H -2.121 -0.424 -3.334; H -2.508 -0.886 -1.936; O 2.565 3.214 -0.977; H 2.791 3.213 -0.013; H 2.490 4.150 -1.213; O 0.368 2.561 2.424; H 0.204 2.488 1.406; H -0.106 3.350 2.724; O -1.199 1.186 -3.607; H -1.622 1.751 -2.926; H -0.443 0.779 -3.124; O 1.843 -3.305 1.489; H 1.546 -4.019 2.072; H 2.002 -2.530 2.085; O 2.141 -0.922 2.821; H 1.190 -0.689 2.840; H 2.417 -0.526 1.966; O -2.472 -1.791 1.695; H -3.020 -2.526 2.004; H -1.741 -2.186 1.168; O -2.173 2.509 -1.286; H -1.268 2.485 -0.797; H -2.613 3.334 -1.036; O 3.082 3.054 1.725; H 3.646 2.249 1.776; H 2.200 2.809 2.081; O -0.580 -3.073 -2.409; H -0.989 -3.948 -2.476; H -1.292 -2.431 -2.667; O 5.821 -0.179 -2.938; H 5.123 -0.104 -2.246; H 6.646 -0.273 -2.442; O 4.836 0.881 1.624; H 4.616 0.522 0.730; H 5.737 1.228 1.541"}], "run_times": ["a search by a learned potential (OrbMol-v2, with a cheap continuum), with single points by B3LYP-D4 in C-PCM water in PySCF (22 atoms): 250 s on 16 vCPUs (AMD EPYC).", "relaxation of the likeliest forms by B3LYP-D4 in C-PCM water, in PySCF, 4 runs (21 to 22 atoms): 316 to 1,052 s each on 8 vCPUs (AMD EPYC, Intel Xeon).", "a search by a learned potential (OrbMol-v2, with a cheap continuum), with single points and forces by B3LYP-D4 in C-PCM water in PySCF, 3 runs (21 to 22 atoms): 353 to 619 s each on 16 vCPUs (AMD EPYC).", "a search by a learned potential (OrbMol-v2, with a cheap continuum), with single points by B3LYP-D4 in C-PCM water in PySCF (3 atoms): 18 s on 8 vCPUs (AMD EPYC).", "relaxation of the likeliest forms by B3LYP-D4 in C-PCM water, in PySCF (3 atoms): 17 s on 4 vCPUs (AMD EPYC).", "vibrations by B3LYP-D4 in C-PCM water, in PySCF (3 atoms): 5 s on 4 vCPUs (AMD EPYC).", "def2-TZVPD single points in PySCF, in four functionals in SMD water, and in ωB97M-V also in C-PCM and a vacuum, 10 runs (3 to 22 atoms): 11 to 1,044 s each on 4 vCPUs (AMD EPYC, Intel Xeon).", "vibrations by B3LYP-D4 in C-PCM water, in PySCF, 4 runs (18 to 22 atoms): 367 to 904 s each on 16 vCPUs (AMD EPYC, Intel Xeon).", "a search of outer waters by a learned potential (OrbMol-v2, with a cheap continuum), 2 runs (54 to 55 atoms): 988 to 1,197 s each on 32 vCPUs (AMD EPYC).", "relaxation with outer waters by B3LYP-D4 in C-PCM water, in PySCF, 3 runs (54 to 55 atoms): 826 to 1,192 s each on 16 vCPUs (AMD EPYC, Intel Xeon).", "vibrations with outer waters by B3LYP-D4 in C-PCM water, in PySCF, 5 runs (54 to 55 atoms): 1,557 to 2,748 s each on 32 vCPUs (AMD EPYC, Intel Xeon).", "def2-TZVPD single points in PySCF, in three functionals in SMD water, 2 runs (54 to 55 atoms): 992 to 1,044 s each on 32 vCPUs (AMD EPYC, Intel Xeon).", "a search by a learned potential (OrbMol-v2, with a cheap continuum and a closed-shell stand-in for the centre), with single points and forces by B3LYP-D4 in C-PCM water in PySCF (21 atoms): 1,088 s on 16 vCPUs (Intel Xeon).", "a search of outer waters by a learned potential (OrbMol-v2, with a cheap continuum), with a closed-shell stand-in for the centre (54 atoms): 1,533 s on 32 vCPUs (AMD EPYC)."]}